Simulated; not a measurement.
{"formula": "Ti3Cu3O", "space_group": "Fd-3m", "property": "vacancy", "of": {"defect": "O vacancy", "charge": 0}, "method": {"name": "r²SCAN supercell, relaxed in a fixed cell", "program": "dft", "known_error": "In 25 pure metals the vacancy's energy was 0.3 eV from the measured one on average and up to 1.1 eV off, and O's in twelve oxides 0.8 eV and up to 1.9; no alloy or metallic compound was checked, and of magnetic compounds only two oxides, whose O vacancies were 0.3 and 0.9 eV too high."}, "notes": ["It is in a ferromagnetic supercell of 112 atoms that repeats every 11.2 Å.", "In the compound the chemical potential of O is at most its element's, and wherever it is lower, the vacancy costs less by as much.", "The remaining notes are on the crystal's structure and ground state.", "r²SCAN binds monovalent Cu in oxides too weakly against divalent Cu and the metal, by about 0.1 eV for each Cu atom in our test against measurement. So it makes Cu₂O unstable against CuO and Cu, though the real one is stable."], "caution": "The crystal's structure or ground state is in some doubt; see the notes after the results.", "structure": {"origin_choice": 2, "cell": {"a": 11.167}, "sites": [["Ti", "48f", 0.4389, 0.125, 0.125], ["Cu", "16c", 0, 0, 0], ["Cu", "32e", 0.2087, 0.2087, 0.2087], ["O", "16d", 0.5, 0.5, 0.5]], "relaxed_in": "r²SCAN", "starting_structure": "a measured one from the Crystallography Open Database"}, "values": {"formation_energy_with_its_atom_put_in_its_element_eV": 5.93, "the_same_with_no_atom_moved_eV": 6.09, "element_as": "O₂ molecules", "change_of_net_moment_muB": 1.3}, "ground_state": {"method": "r²SCAN", "program": "dft", "energy_above_hull_meV_per_atom": 5, "magnetic_order": "ferromagnetic"}, "notes_on_the_results": {"notes": ["Relaxing moves the nearest atoms: 6 Ti by 0.02 Å outwards.", "A learned potential (PET-OMat) gave DFT its first guess. It also pushed the atoms around this vacancy to look for other minima, and the lowest that it reached in that way led DFT to a higher form. Also relaxed: the same site from a pushed guess, 0.22 eV higher (its largest move is O's 2.35 Å and its shortest new contact is O–Ti at 2.13 Å). That comparison is only on the relaxation's coarser k-points.", "The remaining notes are on the crystal's structure and ground state.", "DFT often gives a metal weak moments that the real one lacks, so this one's may not be real."]}, "run_times": {"this_property": ["Choice of a supercell: 2 s on 16 vCPUs (Intel Xeon).", "The learned potential PET-OMat, relaxations of a supercell with a vacancy (111 atoms, 1 defect position): 60 s on 16 vCPUs (Intel Xeon).", "r²SCAN relaxation in a fixed cell (111 atoms, 3×3×3 k-mesh, spin-polarised, 5 steps): 4.2 min on 16 vCPUs (AMD EPYC).", "r²SCAN relaxation in a fixed cell, 2 runs (3×3×3 k-mesh, spin-polarised, 4 steps): 2.2 min (112 atoms) and 7.6 min (111 atoms) on 16 vCPUs (AMD EPYC).", "r²SCAN single point, 2 runs (28 atoms, spin-polarised): 22 s (108 k-points) and 24 s (432 k-points) on 16 vCPUs (AMD EPYC).", "r²SCAN single point, 2 runs (111 atoms, spin-polarised): 1.7 min (3×3×3 k-mesh) and 5.4 min (108 k-points) on 16 vCPUs (AMD EPYC).", "Together these used 6.1 vCPU-hours.", "Its runs, timed or not, include those on the perfect crystal, but not any shared ones behind its element's energy."]}}